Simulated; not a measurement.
{"formula": "TiMnRh6", "space_group": "P4/mmm", "property": "orbital make-up of the electronic states", "method": {"name": "r²SCAN, with Löwdin's projections of the states", "program": "our DFT code", "known_error": "In our tests on 61 crystals, our DFT code and VASP agreed within 0.05 eV on a centre and 1 point on a share nine times in ten, but another choice of orbitals often changes a share by 10 to 60% of itself, and typically moves a centre by 0.1 eV, or by 0.3 for an early metal's d and 0.7 for a metal's p."}, "notes": ["Our DFT code projects the states on free atoms' orbitals, made orthogonal by Löwdin's method, and our own script averages over energy, so counts and shares are approximate.", "A shell's centre is the mean energy of the middle 80% of its filled states, over all its element's atoms, and its marks are the means around their 10% and 90% points. Its count includes its share of the bonds, so a formally empty shell has one too.", "Energies are from the Fermi level, and states are counted down to −12 eV, or −17 for Ti 3d. A shell may have gaps between its marks, so its centre is a mean and needn't be a level. Weight in a distant band can pull a mark far out, and the centre too.", "Densities of states are of both spins, and are converged to about 5%, except beside narrow peaks and in dips. Those at the Fermi level are averaged over about 0.1 eV, so beside a steep edge they take in its tail.", "The rest of the states lies in shells that aren't named, such as most elements' outer s, or in no orbital, as between the atoms. Most metals' empty p shells aren't projected on, so their neighbours' counts and shares take in part of that weight.", "The remaining notes are on the crystal's structure and ground state.", "r²SCAN can give a metal moments that are too large, or that the real one lacks, and can choose the wrong order."], "values": {"filled_shells": {"Ti 3d": {"electrons_per_atom": 2.7, "centre_eV": -2.44, "lower_mark_eV": -4.9, "upper_mark_eV": -0.5}, "Mn 3d": {"electrons_per_atom": 5.5, "centre_eV": -2.84, "lower_mark_eV": -4.9, "upper_mark_eV": -0.8}, "Rh 4d": {"electrons_per_atom": 8.3, "centre_eV": -2.82, "lower_mark_eV": -5.0, "upper_mark_eV": -0.7}}, "states_at_the_fermi_level_per_eV_per_atom": 0.86, "mean_states_per_eV_per_atom_in_ranges_from_the_fermi_level": {"−1.5 to 0 eV": 1.38, "−0.3 to 0 eV": 0.95, "0 to 0.3 eV": 0.8, "0 to 1.5 eV": 0.66}, "shares_at_the_fermi_level_percent": {"Rh 4d": 72, "Ti 3d": 9, "Mn 3d": 6, "the rest": 13}, "states_at_the_fermi_level_per_eV_per_atom_of_its_element": {"Ti 3d": 0.59, "Mn 3d": 0.44, "Rh 4d": 0.82}}, "structure": {"cell": {"a": 5.392, "c": 3.816}, "sites": [["Ti", "1a", 0, 0, 0], ["Mn", "1c", 0.5, 0.5, 0], ["Rh", "2f", 0, 0.5, 0], ["Rh", "4k", 0.2502, 0.2502, 0.5]], "relaxed_in": "r²SCAN", "starting_structure": "a calculated one from the Alexandria database"}, "ground_state": {"method": "r²SCAN", "program": "our DFT code", "energy_above_hull_meV_per_atom": 4, "magnetic_order": "antiferromagnetic"}, "notes_on_the_results": {"notes": ["Within 1.5 eV of the Fermi level the density of states, per eV and atom and averaged over about 0.1 eV, is highest (1.79) at −1.20 eV. Within 1.5 eV of the Fermi level it is lowest (0.18) at the upper end of that range."]}, "run_times": {"this_property": ["Our DFT code, r²SCAN single point with density of states (16 atoms, 225 k-points, 1,377-point k-mesh for the density of states, spin-polarised): 39 s on 16 vCPUs (AMD EPYC)."]}}